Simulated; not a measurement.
{"formula": "Li6CoO4", "space_group": "P4_2/nmc", "property": "magnetic ordering temperature, exchange couplings and magnons", "method": {"name": "r²SCAN+U (U = 2.3 eV on Co) fit to collinear orders' energies, with a classical Monte Carlo", "program": "The DFT code and UppASD 6.0.2", "known_error": "On oxides and fluorides with a U it was mostly too low, and came within a quarter of the measured ordering temperature for 7 of 9 in our first test but only 1 of 11 in a second, where it gave 0.1 to 2 times the measured one, and it was far too high for a ferromagnetic iodide."}, "notes": ["The couplings are from the energies of collinear orders, with the relaxed crystal held. 14 runs were made, in cells of up to 44 atoms. The k-meshes have 24 to 48 points.", "The magnons are from linear spin-wave theory without anisotropy.", "The Curie–Weiss temperature is much rougher than an ordering temperature, and can have the wrong sign where couplings compete.", "A coupling's neighbours are the number of such pairs that an atom of its first site has, on average.", "With the same couplings, quantum spins S would have mean-field and Curie–Weiss temperatures (S + 1)/S times as large as these classical ones.", "With a U the couplings and magnons may still be too strong. Classical spins order too low, which can hide that in the temperature.", "The remaining notes are on the crystal's structure and ground state.", "In our tests on oxides, the gap in r²SCAN with a U missed measured ones by 0.5 eV on average, and was about as often too wide as too narrow.", "r²SCAN+U can choose the wrong magnetic order, or give one to a crystal that really has none."], "caution": "The crystal's structure or ground state is in some doubt; see the notes after the results.", "values": {"neel_temperature_K": 2.8, "mean_field_temperature_K": 4.0, "curie_weiss_temperature_K": -3.7, "model_keeps_the_order": true, "magnon_bandwidth_meV": 0.69, "fastest_magnon_speed_km_per_s": 0.34, "mean_spins_with_what_they_induce_μB": {"Co": 3.0}, "chief_couplings": [{"pair": "Co–Co", "distance_Å": 4.62, "neighbours": 2, "spins": "opposed", "J_meV": -0.27}, {"pair": "Co–Co", "distance_Å": 5.15, "neighbours": 8, "spins": "half opposed", "J_meV": 0.01}, {"pair": "Co–Co", "distance_Å": 6.5, "neighbours": 4, "spins": "opposed", "J_meV": -0.12}, {"pair": "Co–Co", "distance_Å": 7.98, "neighbours": 8, "spins": "parallel", "J_meV": 0.0}]}, "structure": {"origin_choice": 2, "cell": {"a": 6.503, "c": 4.622}, "sites": [["Li", "4d", 0.25, 0.25, 0.2055], ["Li", "8f", 0.5318, 0.4682, 0.25], ["Co", "2a", 0.75, 0.25, 0.75], ["O", "8g", 0.25, 0.0142, 0.4666]], "relaxed_in": "r²SCAN+U (U = 2.3 eV on Co)", "starting_structure": "a calculated one from the Materials Project"}, "ground_state": {"method": "r²SCAN+U", "program": "dft", "energy_above_hull_meV_per_atom": 0, "magnetic_order": "antiferromagnetic"}, "notes_on_the_results": {"notes": ["They are fitted to E = −Σ J e·e over pairs of unit vectors, so a positive J favours parallel spins. There are 5 couplings, out to 9.2 Å, which take in those of longer bonds. Of the couplings, 1 is too small to tell from none, and taken as none. The fit has no separate term for one bond within that reach. The fit misses the energies by 0.00 meV per spin, where those energies span 1.0 meV per spin.", "All of one atom's couplings add up to: Co +1.02 meV. In such a sum each counts as positive where it favours this order. In the model, parallel spins lie 0.98 meV per spin above this order, with the structure held.", "In the model this order is stable against every small turn, so no spiral, canting or other order lies lower.", "The remaining notes are on the crystal's structure and ground state.", "The lowest calculated mixture of competing phases rests on the fitted energy of Co, with which that metal's compounds are usually off by 0.1 eV for each of its atoms, and seldom by over 0.3. Alloys and other metal-rich compounds of Co are left out in r²SCAN+U, and one of them might lower the mixture."]}, "run_times": {"this_property": ["r²SCAN+U single point, 9 runs (44 atoms, spin-polarised): from 6 s (3×3×3 k-mesh) to 17 s (36 k-points) on 16 vCPUs (AMD EPYC), summing to 91 s.", "r²SCAN+U single point, 5 runs (spin-polarised): from 13 s (22 atoms, 48 k-points) to 50 s (44 atoms, 3×3×3 k-mesh) on 4 vCPUs (AMD EPYC), summing to 2.0 min.", "UppASD, classical Heisenberg Monte Carlo temperature scan with the model's ground state and spin waves (4 spins and 44 couplings per cell, supercells of some thousands of spins): 23 s on 16 vCPUs (AMD EPYC).", "Together these used 39 vCPU-minutes."]}}